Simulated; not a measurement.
{"formula": "Cu2GeS3", "space_group": "Cc", "property": "relaxed structure and ground state", "method": {"name": "rVV10", "program": "VASP 6.6.1", "in_general": "The crystal is relaxed with density functional theory in VASP, a plane-wave PAW code, using rVV10, a nonlocal van der Waals functional, with spin. DFT starts from a learned potential's guess (PET-MAD or PET-OMat) where that lies near the starting structure, and from the starting structure too where the guess goes far. A few collinear magnetic orders are tried wherever a moment survives, and the relaxation keeps the starting symmetry unless such an order lowers it. All this is at 0 K, for perfectly ordered crystals, without zero-point energy, spin–orbit coupling or a Hubbard U. VASP gives the energies, forces and stresses, and our own optimiser moves the atoms and the cell, with the stress corrected for the finite cutoff."}, "values": {"volume_Å3_per_atom": 19.27, "density_g_per_cm3": 4.25, "formation_energy_eV_per_atom": -0.359, "band_gap_eV": 0.07, "least_direct_gap_eV": 0.11, "magnetic_order": "none"}, "structure": {"cell": {"a": 6.533, "b": 11.389, "c": 6.58, "beta": 109.16}, "sites": [["Cu", "4a", 0, 0.0835, 0], ["Cu", "4a", 0.0083, 0.2512, 0.4996], ["Ge", "4a", 0.0212, 0.4122, 0.0179], ["S", "4a", 0.3801, 0.0838, 0.1306], ["S", "4a", 0.3835, 0.249, 0.6285], ["S", "4a", 0.3886, 0.4151, 0.1265]], "relaxed_in": "rVV10", "starting_structure": "a calculated one from the Materials Project", "before_relaxation": {"space_group": "Cc", "cell": {"a": 6.418, "b": 11.203, "c": 6.44, "beta": 109.07}, "sites": [["Cu", "4a", 0, 0.085, 0], ["Cu", "4a", 0.0053, 0.2519, 0.5002], ["Ge", "4a", 0.0206, 0.4126, 0.0192], ["S", "4a", 0.3801, 0.0823, 0.1335], ["S", "4a", 0.3818, 0.2471, 0.6272], ["S", "4a", 0.3846, 0.4156, 0.1247]]}}, "notes_on_the_results": {"notes": ["Relaxed Cu₂GeS₃: space group Cc, 12 atoms in the primitive cell, 19.27 Å³ per atom, 4.25 g/cm³", "Neighbours: Cu1 has 4 S at 2.30 to 2.35 Å [CuS₄ tetrahedron]. Cu2 has 4 S (2 at 2.31, 1 at 2.32 and 1 at 2.33 Å) [CuS₄ tetrahedron]. Ge has 4 S (2 at 2.27, 1 at 2.38 and 1 at 2.41 Å) [GeS₄ tetrahedron, angles 105 to 114°]. S1 has 2 Cu at 2.33 and 2.35 Å and 2 Ge at 2.38 and 2.41 Å. S2 has 1 Ge at 2.27 Å and 3 Cu (2 at 2.31 and 1 at 2.32 Å). S3 has 1 Ge at 2.27 Å and 3 Cu (1 at 2.30, 1 at 2.31 and 1 at 2.32 Å). The shortest Cu–Ge distance is 3.65 Å, Cu–Cu 3.72 Å and Ge–Ge 3.85 Å.", "Formation energy: −0.359 eV per atom, from fcc Cu (space group Fm-3m), Ge (space group Fd-3m) and orthorhombic S₈ (space group Fddd).", "Magnetism: no moments survive from a start with parallel spins.", "Band gap (rVV10): 0.07 eV, indirect, from a point near k = (0.06, 0.08, 0) to Γ. At their nearest, the two edges' k-points lie 0.08 Å⁻¹ apart. The least direct gap is 0.11 eV, at a point near k = (0.04, 0.01, 0). Here k is in the reciprocal axes of the conventional cell."]}, "run_times": {"this_calculation": ["VASP, rVV10 single point, 4 runs (12 atoms): from 71 s (3×3×3 k-mesh, spin-polarised, light settings) to 2.7 min (128 k-points) on 16 vCPUs, summing to 8.4 min.", "The learned potential PET-OMat, finite-difference Hessian to precondition DFT's relaxation (12 atoms): 8 s on 4 vCPUs (AMD EPYC).", "VASP, rVV10 relaxation (12 atoms, 36 k-points, 3 steps): 2.8 min on 16 vCPUs (AMD EPYC).", "VASP, rVV10 single point with band energies (12 atoms, 200 k-points, bands at 213 k-points): 6.3 min on 16 vCPUs (Intel Xeon).", "Together these used 4.7 vCPU-hours."]}}